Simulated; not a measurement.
{"formula": "Sr2YScSe4", "space_group": "P2/m", "property": "band gap", "method": {"name": "HSE06, without phonons or spin–orbit coupling", "program": "dft", "known_error": "In our tests HSE06 closed several narrow gaps, of up to 0.3 eV, and an optical one of 0.75 eV. A zero can also be false where the real crystal has a lower symmetry."}, "notes": ["The calculation keeps the crystal's symmetry, so it could miss a gap that needs orbitals or charges to order, or atoms to pair."], "structure": {"cell": {"a": 7.147, "b": 4.125, "c": 7.319, "beta": 109.04}, "sites": [["Sr", "1a", 0, 0, 0], ["Sr", "1e", 0.5, 0.5, 0], ["Y", "1f", 0, 0.5, 0.5], ["Sc", "1g", 0.5, 0, 0.5], ["Se", "2m", 0.2491, 0, 0.7271], ["Se", "2n", 0.266, 0.5, 0.2776]], "relaxed_in": "r²SCAN+rVV10", "starting_structure": "a calculated one from the Alexandria database"}, "values": {"band_gap_eV": 0.0}, "ground_state": {"method": "r²SCAN+rVV10", "program": "dft", "energy_above_hull_meV_per_atom": 57, "band_gap_eV": 0.0, "magnetic_order": "none"}, "run_times": {"this_property": ["HSE06 single point with band energies (8 atoms, 80 k-points, bands at 11 k-points): 26 s on 16 vCPUs (AMD EPYC)."]}}